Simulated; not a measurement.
{"formula": "LaAgSe2", "space_group": "P2_1/c", "property": "refractive index and optical absorption", "method": {"name": "r²SCAN+rVV10 by independent particles, moved to HSE06's gap, without excitons, local fields, phonons or spin–orbit coupling", "program": "dft", "known_error": "In our tests on 54 crystals with direct gaps over 1.2 eV, it missed the refractive index measured below the gap by 3% on average, while Abbe numbers were about a quarter too high, and absorption near the edge was often only half the measured."}, "notes": ["r²SCAN+rVV10 misplaces the f levels of La, so the transitions from or to them are unreliable.", "The onsets share the error of HSE06's gap. In our tests on 80 compounds of Cu or Ag, HSE06 missed the measured gap by 0.35 eV on average, and was usually too narrow.", "The remaining notes are on the crystal's structure and ground state.", "r²SCAN+rVV10 puts Cu's and Ag's filled d levels too high, so such a compound's gap is typically 0.6 to 1.1 eV too narrow, and can close."], "caution": "Some of these results are doubtful; see the notes after them.", "structure": {"cell": {"a": 7.015, "b": 7.709, "c": 7.458, "beta": 98.64}, "sites": [["Ag", "4e", 0.0821, 0.1635, 0.0457], ["La", "4e", 0.306, 0.5474, 0.2017], ["Se", "4e", 0.104, 0.6057, 0.794], ["Se", "4e", 0.4343, 0.2312, 0.9945]], "relaxed_in": "r²SCAN+rVV10", "starting_structure": "a calculated one from the Alexandria database"}, "values": {"refractive_index_at_long_wavelengths": 2.88, "electronic_permittivity": 8.28, "refractive_index_at_589_nm": 3.26, "refractive_index_at_589_nm_by_polarisation": {"along a": 3.14, "along b": 3.31, "perpendicular to the ab plane": 3.32}, "birefringence_at_long_wavelengths": 0.112, "birefringence_at_589_nm": 0.179, "abbe_number": null, "onset_of_direct_absorption_at_1_per_μm_eV": 1.83, "onset_above_band_gap_eV": 0.07, "onset_of_direct_absorption_at_10_per_μm_eV": 2.81, "direct_absorption_at_589_nm_per_μm": 2.7, "efficiency_of_an_ideal_solar_cell_0.5_μm_thick_by_direct_absorption_percent": 24.4}, "ground_state": {"method": "r²SCAN+rVV10", "program": "dft", "energy_above_hull_meV_per_atom": 0, "magnetic_order": "none"}, "notes_on_the_results": {"notes": ["Every transition is moved up by 0.41 eV, which makes the least direct gap 1.75 eV, as in HSE06. That is also its band gap.", "The transition across r²SCAN+rVV10's least direct gap, at Γ, is allowed: its Kane energy 2|p|²/m is 1.82 eV, as a mean over polarisations.", "Some polarisation reaches 1 per μm at 1.76 eV, and at 2.56 eV all of them do, a spread of 0.80 eV. The first polarisation lies at 42° from c and the last at 35° from a, 89° apart.", "Up to 9 eV, the mean ε₂, smoothed, has a peak of 12 at 3.9 eV.", "Light of 589 nm lies above the direct gap, so the index there is the real part of a complex one, which we haven't tested and which can change fast with the wavelength. The mean index rises by 0.2538 from 656 to 486 nm, for an Abbe number of 8.9, which doesn't count, since the crystal absorbs at or near those wavelengths.", "Sunlight (AM1.5G) offers 20.9 mA/cm² above the band gap of 1.75 eV, of which a film 500 nm thick on a mirror, with no reflection at its front, absorbs 18.3. With only the radiative loss of a perfect absorber with that gap, a film's efficiency would be 24.4%.", "Spin–orbit coupling, which is left out, narrows the band gap by 0.05 eV, and may move the onsets by as much."]}, "run_times": {"this_property": ["HSE06 single point with band energies (16 atoms, 40 k-points, bands at 1 k-point): 39 s on 32 vCPUs (AMD EPYC).", "r²SCAN+rVV10 single point with independent-particle optics, 2 runs (16 atoms, 48 k-points): 53 s (1 k-point for the optics, 73 empty bands) and 25 min (121 empty bands) on 4 vCPUs (AMD EPYC).", "Together these used 2.1 vCPU-hours."]}}